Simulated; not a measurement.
{"formula": "SrCaZnSi3", "space_group": "Fmmm", "property": "electric field gradients and quadrupole couplings", "method": {"name": "r²SCAN", "program": "dft", "known_error": "In our tests on 74 crystals, 83 quadrupole couplings of various elements lay typically 10% from the measured ones, and within 25% four times in five, though small ones can be far off."}, "notes": ["The gradients are for atoms at rest. Vzz is the tensor's principal value of largest size. A coupling is the size of eQVzz/h, for the isotope's tabulated quadrupole moment Q (Stone, IAEA, INDC(NDS)-0833, 2021). A site's number counts its element's sites in the structure's order."], "caution": "Some of these results are doubtful; see the notes after them.", "values": {"sites": {"Sr": {"Vzz_1e21_V_per_m2": 0.92, "asymmetry": 0.81, "isotope": "87Sr", "quadrupole_coupling_size_MHz": 6.8, "highest_NQR_line_MHz": 1.07}, "Ca": {"Vzz_1e21_V_per_m2": -0.71, "asymmetry": 0.15, "isotope": "43Ca", "quadrupole_coupling_size_MHz": 0.699, "highest_NQR_line_MHz": 0.15}, "Zn": {"Vzz_1e21_V_per_m2": 3.93, "asymmetry": 0.32, "Vzz_axis": "along b", "isotope": "67Zn", "quadrupole_coupling_size_MHz": 11.6, "highest_NQR_line_MHz": 3.41}, "Si1": {"Vzz_1e21_V_per_m2": 1.89, "asymmetry": 0.99}, "Si2": {"Vzz_1e21_V_per_m2": 1.63, "asymmetry": 0.06}}}, "structure": {"cell": {"a": 8.182, "b": 9.069, "c": 14.193}, "sites": [["Sr", "8f", 0.25, 0.25, 0.25], ["Ca", "8h", 0, 0.2433, 0], ["Zn", "8i", 0, 0, 0.3347], ["Si", "8i", 0, 0, 0.1644], ["Si", "16n", 0.249, 0, 0.4179]], "relaxed_in": "r²SCAN", "starting_structure": "a calculated one, made by putting other elements into a structure from the Materials Project or the Crystallography Open Database and relaxing it with the learned potential PET-OMat"}, "ground_state": {"method": "r²SCAN", "program": "dft", "energy_above_hull_meV_per_atom": 10, "magnetic_order": "none"}, "notes_on_the_results": {"notes": ["At Sr, Ca, Si1 and Si2, a coarser mesh of k-points may change the gradient by up to a quarter, or by 0.04 × 10²¹ V/m² where it is small.", "Where the asymmetry is near 1, Vzz's sign and axis say little.", "The remaining notes are on the crystal's structure and ground state.", "The crystal's relaxation began in space group C2/m with 12 atoms in the primitive cell, and ended within 0.03 Å of the higher symmetry of space group Fmmm."]}, "run_times": {"this_property": ["r²SCAN single point with electric field gradients, 2 runs (12 atoms): 10 s (360 k-points) and 19 s (720 k-points) on 16 vCPUs (AMD EPYC)."]}}